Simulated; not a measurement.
{"formula": "Ba2NiRhIn4", "space_group": "Amm2", "property": "plasma frequency and Fermi velocity", "method": {"name": "r²SCAN", "program": "The DFT code and BoltzTraP2 26.3.1", "known_error": "In our tests on 28 metals, its plasma frequencies missed the measured ones by 13% in the median and were mostly too high, most of all in the magnets Fe and FeSn, at 1.7 and 2.6 times the measured."}, "notes": ["BoltzTraP2 interpolated the bands from 428 irreducible k-points. The sums over the Fermi surface are at 300 K, without spin–orbit coupling. The plasma frequency is Drude's, unscreened. All electrons are taken to have one mean free path λ, which isn't calculated. Correlations that make electrons heavier are left out."], "structure": {"cell": {"a": 7.897, "b": 4.504, "c": 11.721}, "sites": [["Ba", "2a", 0, 0, 0], ["Ba", "2b", 0.5, 0, 0.0907], ["Ni", "2a", 0, 0, 0.2653], ["Rh", "2b", 0.5, 0, 0.8285], ["In", "4c", 0.1891, 0, 0.7157], ["In", "4c", 0.3025, 0, 0.3716]], "relaxed_in": "r²SCAN", "starting_structure": "a calculated one from the Open Quantum Materials Database"}, "values": {"plasma_frequency_eV": 3.6, "rms_fermi_velocity_1e5_m_per_s": 5.04, "resistivity_times_mean_free_path_1e-16_ohm_m2": 20.1, "lowest_plasma_frequency_eV": 3.39, "highest_plasma_frequency_eV": 3.9, "resistivity_times_mean_free_path_along_best_axis_1e-16_ohm_m2": 17.1, "resistivity_times_mean_free_path_along_worst_axis_1e-16_ohm_m2": 23.8}, "ground_state": {"method": "r²SCAN", "program": "dft", "energy_above_hull_meV_per_atom": 48, "magnetic_order": "none"}, "notes_on_the_results": {"notes": ["The plasma frequency is 3.90 eV along b, 3.48 along c and 3.39 along a, with a root mean square of 3.60. On their own k-mesh, these sums have 0.51 states per eV and atom at the Fermi level.", "The resistivity times λ is 17.1 × 10⁻¹⁶ Ω m² along b, 20.5 along c and 23.8 along a, with a harmonic mean of 20.1."]}, "run_times": {"this_property": ["r²SCAN single point with band energies (8 atoms, 240 k-points, bands at 70 k-points): 21 s on 4 vCPUs (AMD EPYC).", "r²SCAN single point with band energies, 4 runs (8 atoms, 240 k-points): from 17 s (bands at 428 k-points) to 29 s (bands at 320 k-points) on 16 vCPUs (AMD EPYC), summing to 88 s.", "BoltzTraP2, band interpolation and Boltzmann transport, 3 runs (8 atoms, 5 bands): from 4 s (70 irreducible k-points) to 6 s (428 irreducible k-points) on 4 vCPUs (AMD EPYC), summing to 16 s.", "Together these used 26 vCPU-minutes."]}}